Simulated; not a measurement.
{"formula": "LaMn2B2", "space_group": "I4/mmm", "property": "magnetic ground state among collinear orders", "method": {"name": "r²SCAN", "program": "dft", "known_error": "On metals of V to Ni other than oxides and halides in our tests, it told rightly whether a magnet has a net moment or is an antiferromagnet in 82 of 96, made strong magnets' net moments 14% too large on average, and gave moments to 13 of 22 that have no magnetic order. Its competing phases and elements may have used any of our builds. Put on one zero, their energies agreed within 0.13 meV per atom in nine of ten, but about one magnetic run in fifty ended in another state."}, "notes": ["The moments are spins alone, and a site's is that within a sphere whose radius is about 0.4 of its atom's shortest bond.", "Moments that are too large can reverse the polarisation's sign, as they do in iron.", "In our tests r²SCAN made most magnetic metals' net moments too large, a few by over half. A weak moment can be several times too large, and even a large one may not be real."], "caution": "Some of these results are doubtful; see the notes after them.", "values": {"magnetic_order": "ferromagnetic", "kind_of_order_is_decided_in_this_method": true, "net_moment_μB_per_formula_unit": 4.46, "magnetisation_T": 0.71, "site_moments_μB": {"Mn": 2.25, "B": -0.21}, "spin_polarisation_at_fermi_level_percent": -38, "list_of_orders": [{"order": "parallel spins", "energy_meV_per_magnetic_atom": 0}, {"order": "spins opposed in none of the Mn–Mn pairs at 2.60 Å and half at 5.37 Å", "energy_meV_per_magnetic_atom": 14.4}, {"order": "spins opposed in none of the Mn–Mn pairs at 2.60 Å and all at 5.37 Å", "energy_meV_per_magnetic_atom": 39}, {"order": "spins opposed in all of the Mn–Mn pairs at 2.60 Å and all at 5.37 Å", "energy_meV_per_magnetic_atom": 132}]}, "structure": {"cell": {"a": 3.682, "c": 10.732}, "sites": [["La", "2a", 0, 0, 0], ["Mn", "4d", 0, 0.5, 0.25], ["B", "4e", 0, 0, 0.3408]], "relaxed_in": "r²SCAN", "starting_structure": "a calculated one from the Alexandria database"}, "ground_state": {"method": "r²SCAN", "program": "dft", "energy_above_hull_meV_per_atom": 96}, "notes_on_the_results": {"notes": ["By their coarse meshes of k-points, the list's energies can be several meV off.", "The polarisation is averaged over about 0.1 eV, and is negative since it favours the minority spin.", "This is the lowest state found from 16 collinear starts. The list's distances and energies, per Mn, are from rougher runs with fewer k-points, on the structure relaxed from parallel spins. With the two compared states relaxed and with the full k-points, the best other state of short period (spins opposed in none of the pairs at 2.60 Å and all at 5.37 Å) lies 36 meV per Mn higher. An order that turns over less often, as with two layers up and two down, or unevenly, as with one spin in four, lies closer to parallel spins, at +12.9 meV per Mn with the full k-points, but isn't counted as the best other state. The list leaves out further states, from +177 up."]}}